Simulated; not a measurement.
{"formula": "Ag4SeS", "space_group": "P4mm", "property": "Pockels effect", "method": {"name": "r²SCAN perturbation theory for χ⁽²⁾, the Raman tensors, the Born charges and the vibrations at Γ, in a clamped cell at 0 K and at low optical frequency", "program": "The DFT code, with our own scripts for combining those by Veithen, Gonze and Ghosez's formula", "known_error": "The error of these figures isn't known, since our tests against measurement counted no such run."}, "notes": ["The remaining notes are on the crystal's structure and ground state.", "r²SCAN puts Cu's and Ag's filled d levels too high, so such a compound's gap is typically 0.6 to 1.1 eV too narrow, and can close."], "caution": "Some of these results are doubtful; see the notes after them.", "values": {"largest_r_pm_per_V": null, "largest_n3r_pm_per_V": null, "largest_n3r_over_the_permittivity_along_the_field_pm_per_V": null}, "structure": {"cell": {"a": 5.831, "c": 4.154}, "sites": [["Ag", "4d", 0.2517, 0.2517, 0], ["Se", "1a", 0, 0, 0.3566], ["S", "1b", 0.5, 0.5, 0.678]], "relaxed_in": "r²SCAN", "starting_structure": "a calculated one from the Open Quantum Materials Database"}, "ground_state": {"method": "r²SCAN", "program": "dft", "energy_above_hull_meV_per_atom": 16, "magnetic_order": "none"}, "notes_on_the_results": {"notes": ["This run failed a check, so its figures are only in these notes, as calculated, and aren't given as values. The polar vibrations' springs are so weak, above all that of the one at 25 cm⁻¹, that an error of 0.06 eV/Å² in the force constants could change the result by more than a quarter. That vibration's kinetic energy is 90% Ag.", "The electrons' response keeps r²SCAN's own gap, which is about 0.8 eV on its k-mesh, though a mesh can miss the band edges. The cell is clamped, as above its acoustic resonances, so the part that a piezoelectric strain adds is left out.", "r in pm/V, with its electrons' and its ions' parts in brackets, and x, y and z along a, b and c: r₅₁ = +1.57 (−0.40, +1.97), r₃₃ = +0.62 (−0.88, +1.50), r₁₃ = −0.19 (−0.31, +0.12), and symmetry gives the rest.", "The largest coefficient for any polarisation of the light and direction of the field is 1.59 pm/V, for light polarised at θ = 44° from z, at any φ, and a field at θ = 82° and at the light's φ. The clamped permittivity along that field is 14.4.", "Of that coefficient, taken as positive, the electrons give −0.48 pm/V and the ions +2.07. The ions' largest part comes from the vibration at 25 cm⁻¹ (+2.02 pm/V, with its kinetic energy 90% on Ag). An assumed error of 0.06 eV/Å² in the force constants could change the largest r by about 0.53 pm/V.", "The electrons' refractive index n at low frequency is 2.879 for light polarised across c and 2.560 along it. A field E changes the refractive index n by −n³rE/2.", "The product n³r reaches 31.7 pm/V, for about the same light and field as r.", "The ratio of n³r to the clamped permittivity along the field reaches 2.27 pm/V, for light polarised at θ = 45° from z, at any φ, and a field at θ = 55° and at the light's φ. There n is 2.706, the clamped permittivity is 12.3, and r is 1.41 pm/V, of which the electrons give −0.67 pm/V and the ions +2.07. The ions' largest parts come from the vibrations at 25 cm⁻¹ (+1.67 pm/V, with its kinetic energy 90% on Ag) and 120 cm⁻¹ (+0.63 pm/V, with 64% on Ag and 32% on Se). An assumed error of 0.06 eV/Å² in the force constants could change the r in the largest n³r over the permittivity by about 0.45 pm/V.", "The remaining notes are on the crystal's structure and ground state.", "The crystal's relaxation began in space group P1 with 6 atoms in the primitive cell, and ended within 0.03 Å of the higher symmetry of space group P4mm."]}, "run_times": {"this_property": ["r²SCAN DFPT Raman tensors and χ⁽²⁾ with their ground state (6 atoms, 96 k-points, 972-point k-mesh for the density and further k-points of its own for the field's response): 16 min on 16 vCPUs (Intel Xeon).", "r²SCAN DFPT Γ-point phonons, permittivity and Born charges with their ground state (6 atoms, 112 k-points, 10×10×10 k-mesh for the density and further k-points of its own for the field's response): 4.0 min on 16 vCPUs (Intel Xeon).", "r²SCAN DFPT Γ-point phonons with their ground state (6 atoms, 432 k-points): 4.3 min on 16 vCPUs (AMD EPYC).", "Together these used 6.5 vCPU-hours."]}}